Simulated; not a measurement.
{"material": "amorphous Si₇₂Ba₂₈ oxide", "family": "silicate glasses and oxynitrides", "design": {"base": "Si", "second": "Ba", "second_percent": 28, "third": null, "third_percent": 0, "fourth": null, "fourth_percent": 0, "nitrogen": 0}, "nominal_atomic_percent": {"Ba": 10.29, "O": 63.24, "Si": 26.47}, "method": "One cell of this glass, which learned potentials quenched from the melt and DFT then relaxed. One cell's values scatter about the glass's. Springs kept the hot anions from pairing. So fast a quench leaves more disorder than a real glass has, and the composition may really crystallise or unmix. VASP then calculated the cells in r²SCAN+rVV10 at one k-point, without spin. A cell counts as relaxed if no force is over 0.15 eV/Å. A learned potential proposes how the ions follow a strain or a field, and directions in which it slides are pinned. That can leave one cell's modulus a fifth too high. The moduli are Voigt's averages, an upper bound. Neighbours are counted within 1.32 times the cation's usual distance to its three nearest anions, and their means are over the cations. The mean bond length averages each kind of bond's median. The formation energy is from the elements' crystals and molecules, whose runs had their own cutoff and k-meshes, with no correction. The electrons' responses are plain r²SCAN's. The spectrum is of independent electrons on a finer mesh, with the empty bands raised by HSE06's shift. Tauc's line is fitted where α is 30,000 to 200,000 per cm, and no gap is given where it ends well below the cells' lowest transitions. The index is at 633 nm, from ε∞ in a finite field, with that spectrum's dispersion.", "check_against_measurements": {"summary": "Against measurements on dense films and bulk glasses of oxides and oxynitrides, this method's mean error, and its root-mean-square error in a change, were: density 1% low and 5% (45 cases); Young's modulus 18% low and 21% (29 cases); index 1% high and 3% (34 cases); dielectric constant κ 3% low and 37% (76 cases); Tauc gap 13% low and 23% (31 cases, and 1 with no value). Over amorphous materials of all sorts, they were 1% high and 2% for 50 bond lengths, and 1% high and 13% for 53 coordination numbers. No formation energy or thermal conductivity was compared.", "properties": {"density": {"bar": "met", "least_change_taken_as_resolved": "12%"}, "Young's modulus": {"bar": "missed, with an error in a change of 21% (23% among films), against a bar of 11% and 64% for predicting no change", "least_change_taken_as_resolved": "26%"}, "refractive index": {"bar": "missed, with an error in a change of 4.1% among films, against a bar of 3.5% and 19% for predicting no change", "least_change_taken_as_resolved": "7%"}, "dielectric constant κ": {"bar": "missed, with an error in a change of 37% (45% among films), against a bar of 15% and 90% for predicting no change", "least_change_taken_as_resolved": "57%"}, "Tauc gap": {"bar": "missed, with an error in a change of 23%, against a bar of 9% and 39% for predicting no change", "least_change_taken_as_resolved": "26%"}, "mean bond length": {"bar": "missed, with an error in a change of 2.7% among films, against a bar of 2% and 22% for predicting no change", "least_change_taken_as_resolved": "4%"}, "mean coordination number": {"bar": "missed, with an error in a change of 13% (15% among films), against a bar of 10% and 69% for predicting no change", "least_change_taken_as_resolved": "17%"}}}, "atoms_in_the_cell": {"Ba": 10, "O": 62, "Si": 26}, "density_g_per_cm3": 3.425, "youngs_modulus_gpa": 49.658, "mean_coordination": 4.889, "mean_bond_length_angstrom": 2.115, "formation_energy_ev_per_atom": -3.098, "static_dielectric_constant": 7.671, "refractive_index": 1.595, "tauc_gap_ev": 6.582, "bulk_modulus_gpa": 35.896, "shear_modulus_gpa": 19.559, "electronic_dielectric_constant": 2.507, "hse06_gap_between_levels_at_gamma_ev": 5.378, "failures": [], "structure_from_the_learned_potential": {"cubic_cell_side_angstrom": 11.52, "positions_angstrom": {"Ba": [[7.555, 1.914, 0.053], [2.925, 1.421, 5.903], [3.372, 6.862, 3.859], [0.346, 2.378, 9.332], [1.205, 6.923, 10.181], [3.186, 3.979, 1.344], [6.211, 3.819, 4.828], [10.438, 2.383, 5.575], [9.274, 7.252, 4.691], [8.138, 0.066, 7.824]], "O": [[5.117, 9.109, 3.591], [6.709, 8.614, 11.026], [4.314, 1.314, 1.008], [10.698, 0.018, 8.766], [5.658, 8.85, 8.652], [5.53, 9.598, 6.142], [3.72, 11.188, 10.427], [5.394, 1.565, 6.611], [0.465, 0.276, 5.536], [0.27, 6.613, 0.755], [9.366, 3.204, 2.013], [2.279, 0.892, 8.457], [4.3, 3.088, 8.455], [6.464, 10.187, 1.568], [9.923, 6.485, 9.39], [1.512, 10.109, 9.493], [3.729, 5.703, 8.594], [5.123, 0.168, 3.271], [9.205, 2.495, 8.14], [6.677, 6.531, 9.378], [10.368, 5.505, 2.781], [2.576, 4.111, 10.31], [10.921, 10.929, 0.892], [6.754, 3.547, 7.534], [9.969, 9.992, 5.331], [10.967, 5.478, 6.15], [0.169, 4.032, 1.01], [1.863, 0.47, 0.55], [7.783, 4.136, 9.827], [0.326, 9.702, 7.199], [9.945, 7.477, 7.262], [1.209, 3.406, 6.57], [1.141, 10.891, 2.82], [3.872, 10.31, 1.415], [3.875, 7.742, 6.992], [0.86, 9.194, 4.756], [8.871, 5.014, 7.541], [5.199, 4.545, 10.428], [0.174, 5.149, 8.34], [10.856, 8.952, 2.651], [10.788, 8.952, 9.425], [8.908, 4.064, 4.519], [6.425, 1.492, 9.157], [8.835, 9.326, 0.922], [10.198, 2.129, 11.329], [1.565, 5.338, 2.778], [6.659, 7.38, 4.997], [2.031, 6.03, 6.608], [7.082, 5.606, 0.298], [5.145, 5.699, 2.212], [8.51, 0.655, 5.302], [7.559, 9.776, 4.474], [0.061, 1.685, 2.076], [9.252, 11.019, 2.944], [8.219, 8.68, 8.919], [2.01, 8.361, 2.502], [7.74, 5.304, 2.725], [7.047, 7.636, 1.918], [4.449, 5.316, 5.946], [3.974, 2.523, 3.432], [3.643, 10.249, 7.895], [6.366, 2.365, 2.26]], "Si": [[0.066, 10.279, 5.705], [6.793, 8.13, 9.503], [0.857, 4.93, 6.8], [9.955, 10.038, 1.845], [0.926, 9.276, 3.121], [9.11, 4.47, 3.011], [5.108, 10.291, 2.478], [3.632, 6.112, 7.018], [5.683, 2.312, 7.982], [4.984, 1.647, 2.557], [6.235, 8.88, 4.831], [7.273, 8.917, 0.98], [6.674, 5.218, 10.327], [3.442, 0.038, 0.451], [4.651, 9.093, 7.407], [10.707, 2.753, 1.161], [6.631, 6.047, 1.801], [0.26, 5.492, 1.863], [0.624, 0.248, 1.582], [8.201, 3.724, 8.262], [0.059, 10.233, 8.714], [2.803, 11.058, 9.059], [9.675, 7.969, 8.812], [8.796, 10.844, 4.514], [10.248, 5.85, 7.732], [3.886, 4.298, 9.437]]}}, "structure_relaxed_by_dft": {"cubic_cell_side_angstrom": 11.449, "positions_angstrom": {"Ba": [[7.465, 1.864, 0.078], [2.918, 1.466, 5.836], [3.316, 6.806, 3.876], [0.314, 2.396, 9.263], [1.242, 6.963, 10.128], [3.092, 3.968, 1.352], [6.172, 3.809, 4.827], [10.429, 2.321, 5.504], [9.222, 7.177, 4.668], [8.052, 0.06, 7.74]], "O": [[5.067, 9.055, 3.596], [6.582, 8.518, 11.018], [4.339, 1.338, 0.994], [10.644, 0.036, 8.604], [5.564, 8.795, 8.652], [5.593, 9.549, 6.132], [3.742, 11.165, 10.321], [5.385, 1.53, 6.565], [0.537, 0.224, 5.467], [0.263, 6.575, 0.74], [9.273, 3.138, 2.034], [2.263, 0.948, 8.375], [4.248, 3.078, 8.385], [6.452, 10.134, 1.603], [9.835, 6.478, 9.387], [1.528, 10.086, 9.42], [3.701, 5.703, 8.576], [5.063, 0.185, 3.277], [9.16, 2.48, 8.041], [6.638, 6.476, 9.326], [10.213, 5.486, 2.724], [2.532, 4.084, 10.254], [10.9, 10.819, 0.813], [6.694, 3.538, 7.509], [9.966, 9.883, 5.251], [10.877, 5.506, 6.129], [0.127, 3.993, 1.007], [1.883, 0.519, 0.518], [7.763, 4.086, 9.792], [0.384, 9.582, 7.136], [9.852, 7.488, 7.257], [1.188, 3.421, 6.538], [1.168, 10.793, 2.76], [3.866, 10.262, 1.379], [3.872, 7.718, 6.909], [0.927, 9.068, 4.677], [8.79, 5.021, 7.518], [5.171, 4.494, 10.379], [0.162, 5.162, 8.318], [10.829, 8.846, 2.58], [10.73, 8.943, 9.394], [8.871, 4.032, 4.545], [6.37, 1.482, 9.123], [8.788, 9.236, 0.856], [10.092, 2.07, 11.26], [1.46, 5.293, 2.833], [6.592, 7.283, 4.971], [1.998, 6.052, 6.593], [7.049, 5.566, 0.329], [5.044, 5.693, 2.176], [8.486, 0.614, 5.236], [7.561, 9.649, 4.401], [0.049, 1.645, 2.068], [9.234, 10.918, 2.872], [8.137, 8.672, 8.936], [2.067, 8.288, 2.382], [7.601, 5.198, 2.769], [7.03, 7.572, 1.973], [4.385, 5.245, 5.935], [3.923, 2.544, 3.414], [3.632, 10.238, 7.791], [6.356, 2.377, 2.313]], "Si": [[0.132, 10.152, 5.635], [6.713, 8.076, 9.483], [0.831, 4.944, 6.772], [9.93, 9.931, 1.77], [0.97, 9.171, 3.034], [9.005, 4.41, 3.019], [5.071, 10.238, 2.48], [3.603, 6.094, 6.995], [5.633, 2.293, 7.939], [4.961, 1.668, 2.566], [6.217, 8.798, 4.797], [7.225, 8.842, 1.008], [6.65, 5.168, 10.287], [3.461, 0.072, 0.42], [4.641, 9.065, 7.351], [10.603, 2.707, 1.161], [6.557, 5.998, 1.822], [0.199, 5.459, 1.852], [0.642, 0.234, 1.534], [8.155, 3.703, 8.212], [0.082, 10.181, 8.623], [2.805, 11.045, 8.966], [9.597, 7.964, 8.814], [8.785, 10.734, 4.443], [10.161, 5.861, 7.723], [3.851, 4.274, 9.392]]}}, "run_times": ["melt and quench on the learned potential PET-MAD-S 1.6 (with VASP's single points, to correct its pressure), 6 runs (98 to 100 atoms): 3,159 to 8,072 s each on 4 vCPUs (AMD EPYC, Intel Xeon).", "r²SCAN+rVV10 relaxation in VASP, 6 runs (98 to 100 atoms): 298 to 670 s each on 16 vCPUs (AMD EPYC, Intel Xeon).", "r²SCAN response to a field in VASP, 4 runs (98 atoms): 620 to 1,410 s each on 16 vCPUs (AMD EPYC).", "r²SCAN+rVV10 force constants in VASP, 4 runs (98 atoms): 402 to 531 s each on 16 vCPUs (AMD EPYC, Intel Xeon).", "r²SCAN+rVV10 elastic constants in VASP, 6 runs (98 to 100 atoms): 745 to 1,050 s each on 16 vCPUs (AMD EPYC, Intel Xeon).", "HSE06 levels in VASP, 4 runs (98 atoms): 146 to 224 s each on 16 vCPUs (AMD EPYC, Intel Xeon).", "r²SCAN optical spectrum in VASP, 4 runs (98 atoms): 459 to 908 s each on 16 vCPUs (AMD EPYC)."]}